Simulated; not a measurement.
{"formula": "K2AgLaCl6", "space_group": "P2_1/c", "property": "Bader charges", "method": {"name": "r²SCAN+rVV10, with Bader's analysis of the density", "program": "our DFT code", "known_error": "In our tests on over 100 crystals, our DFT code's and VASP's mean charges of an element differed by 0.01 e in the median, and by about 0.3 e at most, in perchlorates, where our DFT code's match a calculation with all the electrons."}, "notes": ["A Bader charge is not an oxidation state: in a salt it's usually smaller, and in an alloy it also counts how the atoms share the space.", "Our own script averages the atoms' charges, and gives any maximum of the density on a bond between two like atoms of a non-metal or metalloid to those atoms.", "The remaining notes are on the crystal's structure and ground state.", "r²SCAN+rVV10 puts Cu's and Ag's filled d levels too high, so such a compound's gap is typically 1 to 2 eV too narrow, and can close."], "values": {"mean_charges_e": {"K": 0.87, "Ag": 0.64, "La": 2.09, "Cl": -0.74}, "mean_basin_volumes_Å3": {"K": 21.2, "Ag": 19.5, "La": 20.6, "Cl": 33.7}}, "structure": {"cell": {"a": 7.13, "b": 7.719, "c": 12.344, "beta": 122.95}, "sites": [["K", "4e", 0.2114, 0.0857, 0.7457], ["Ag", "2a", 0, 0, 0], ["La", "2d", 0.5, 0, 0.5], ["Cl", "4e", 0.1258, 0.1914, 0.443], ["Cl", "4e", 0.256, 0.6942, 0.4413], ["Cl", "4e", 0.3641, 0.0365, 0.2436]], "relaxed_in": "r²SCAN+rVV10", "starting_structure": "a calculated one from the Alexandria database"}, "ground_state": {"method": "r²SCAN+rVV10", "program": "our DFT code", "energy_above_hull_meV_per_atom": 60, "magnetic_order": "none"}, "run_times": {"this_property": ["Our DFT code, r²SCAN+rVV10 single point with Bader charges (20 atoms, 72 k-points): 28 s on 16 vCPUs (Intel Xeon)."]}}